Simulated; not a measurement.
{"formula": "Y4Rh2In5", "space_group": "P2/m", "property": "plasma frequency and Fermi velocity", "method": {"name": "r²SCAN", "program": "The DFT code and BoltzTraP2 26.3.1", "known_error": "In our tests on 28 metals, its plasma frequencies missed the measured ones by 13% in the median and were mostly too high, most of all in the magnets Fe and FeSn, at 1.7 and 2.6 times the measured."}, "notes": ["BoltzTraP2 interpolated the bands from 4478 irreducible k-points. The sums over the Fermi surface are at 300 K, without spin–orbit coupling. The plasma frequency is Drude's, unscreened. All electrons are taken to have one mean free path λ, which isn't calculated. Correlations that make electrons heavier are left out."], "values": {"plasma_frequency_eV": 3.82, "rms_fermi_velocity_1e5_m_per_s": 5.03, "resistivity_times_mean_free_path_1e-16_ohm_m2": 18.5, "lowest_plasma_frequency_eV": 3.04, "highest_plasma_frequency_eV": 4.67, "resistivity_times_mean_free_path_along_best_axis_1e-16_ohm_m2": 13.8, "resistivity_times_mean_free_path_along_worst_axis_1e-16_ohm_m2": 26.2}, "structure": {"cell": {"a": 7.684, "b": 3.6, "c": 9.604, "beta": 94.48}, "sites": [["Y", "2m", 0.2804, 0, 0.5554], ["Y", "2m", 0.3274, 0, 0.1477], ["Rh", "2n", 0.425, 0.5, 0.3578], ["In", "1b", 0, 0.5, 0], ["In", "2n", 0.0483, 0.5, 0.3224], ["In", "2n", 0.3215, 0.5, 0.8461]], "relaxed_in": "r²SCAN", "starting_structure": "a calculated one from the Alexandria database"}, "ground_state": {"method": "r²SCAN", "program": "dft", "energy_above_hull_meV_per_atom": 65, "magnetic_order": "none"}, "notes_on_the_results": {"notes": ["The plasma frequency is 4.67 eV along b, 3.57 at 16° from the normal to the bc plane and 3.04 at 16° from c, with a root mean square of 3.82. On their own k-mesh, these sums have 0.53 states per eV and atom at the Fermi level.", "The resistivity times λ is 13.8 × 10⁻¹⁶ Ω m² along b, 19.4 at 9° from the normal to the bc plane and 26.2 at 9° from c, with a harmonic mean of 18.5."]}, "run_times": {"this_property": ["r²SCAN single point with band energies, 11 runs (11 atoms, 160 k-points): from 10 s (bands at 215 k-points) to 84 s (bands at 1,617 k-points) on 16 vCPUs, summing to 6.1 min.", "BoltzTraP2, band interpolation and Boltzmann transport, 4 runs (11 atoms, 8 bands): from 3 s (84 irreducible k-points) to 12 s (1,617 irreducible k-points) on 4 vCPUs (Intel Xeon), summing to 24 s.", "BoltzTraP2, band interpolation and Boltzmann transport (11 atoms, 8 bands, 4,478 irreducible k-points): 40 s on 32 vCPUs (AMD EPYC).", "Together these used 2.0 vCPU-hours."]}}